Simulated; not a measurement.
{"formula": "CuGa2GeO6", "space_group": "P1", "property": "band gap", "method": {"name": "HSE06, without phonons or spin–orbit coupling", "program": "dft", "known_error": "In our tests on nine magnetic oxides of copper, HSE06's gap was always wider than the measured one, by 1.4 eV on average."}, "notes": ["The least direct gap is taken within one spin.", "HSE06's band edges were sought on its k-mesh, at points where the ground state's bands lie at or near their edges, and where its own levels pointed to a narrower gap. So a place that symmetry doesn't fix is usually taken from those bands, and is only rough.", "Excitations within a partly filled d shell can absorb light far below this gap.", "Coordinates of k are in the reciprocal axes of the conventional cell.", "The remaining notes are on the crystal's structure and ground state.", "r²SCAN can choose the wrong magnetic order, or give one to a crystal that really has none."], "caution": "The crystal's structure or ground state is in some doubt; see the notes after the results.", "values": {"band_gap_eV": 3.68, "gap_type": "indirect", "valence_top_at": "Γ", "conduction_bottom_at": "near k = (0.25, 0.26, 0.52)", "least_direct_gap_eV": 3.84, "least_direct_gap_at": "near k = (0.24, 0.29, 0.43)", "sizes_of_the_largest_moments_within_atomic_spheres_μB": {"Cu": 0.77}}, "structure": {"cell": {"a": 4.879, "b": 5.022, "c": 5.213, "alpha": 63.63, "beta": 89.81, "gamma": 61.82}, "sites": [["Cu", "1a", 0, 0, 0], ["Ga", "1a", 0.2104, 0.5685, 0.629], ["Ga", "1a", 0.732, 0.5448, 0.1474], ["Ge", "1a", 0.5086, 0.9803, 0.5286], ["O", "1a", 0.1252, 0.0884, 0.3163], ["O", "1a", 0.3, 0.1045, 0.8032], ["O", "1a", 0.4506, 0.4206, 0.3499], ["O", "1a", 0.5753, 0.5333, 0.8003], ["O", "1a", 0.7937, 0.7896, 0.3211], ["O", "1a", 0.906, 0.7778, 0.8173]], "relaxed_in": "r²SCAN", "starting_structure": "a calculated one from the Alexandria database"}, "ground_state": {"method": "r²SCAN", "program": "dft", "energy_above_hull_meV_per_atom": 63, "band_gap_eV": 1.03, "magnetic_order": "ferromagnetic", "kind_of_order_is_decided_in_this_method": false}, "notes_on_the_results": {"notes": ["Both edges belong to the minority spin.", "The remaining notes are on the crystal's structure and ground state.", "The crystal's relaxation began in space group R3 with 10 atoms in the primitive cell, and didn't keep that symmetry.", "The magnetic order is undecided, since the lowest states are too close to rank with confidence."]}, "run_times": {"this_property": ["HSE06 single point with band energies (10 atoms, 80 k-points, bands at 10 k-points, spin-polarised): 64 s on 16 vCPUs (Intel Xeon)."]}}